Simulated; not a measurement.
{"formula": "K4CaU3O12", "space_group": "Im-3m", "property": "refractive index and optical absorption", "method": {"name": "r²SCAN by independent particles, moved to HSE06's gap, without excitons, local fields, phonons or spin–orbit coupling", "program": "dft", "known_error": "In our tests on 54 crystals with direct gaps over 1.2 eV, it missed the refractive index measured below the gap by 3% on average, while Abbe numbers were about a quarter too high, and absorption near the edge was often only half the measured."}, "notes": ["With an empty 5f shell, the real absorption can begin far under HSE06's gap. UO₃'s begins about 1 eV under it (Wei et al., Chem. Sci. 16, 6744, 2025), and uranyl salts absorb from 2.5 eV (Skrodzki et al., Sci. Rep. 8, 11629, 2018), though our HSE06 gives UO₂F₂ a gap of 5.0 eV. If p, d or f levels of uranium form a band edge, spin–orbit coupling mixes them, which can brighten a weak or forbidden transition, though not one that parity forbids. r²SCAN misplaces the f levels of uranium, so the transitions from or to them are unreliable.", "The onsets share the error of HSE06's gap. In our three tests on gaps that end in an empty f level, HSE06 without spin–orbit coupling lay 0 to 1.1 eV above the measured optical gap.", "The remaining notes are on the crystal's structure and ground state.", "Where empty 5f levels set the gap, that in r²SCAN can be far narrower than a hybrid functional's, and we haven't tested it against measurement.", "With spin–orbit coupling a gap in r²SCAN is usually too narrow, so it needn't be nearer the real one than the gap without."], "caution": "Some of these results are doubtful; see the notes after them.", "values": {"refractive_index_at_long_wavelengths": 1.96, "electronic_permittivity": 3.83, "refractive_index_at_589_nm": 2.01, "abbe_number": 24, "onset_of_direct_absorption_at_1_per_μm_eV": 4.27, "onset_above_band_gap_eV": 0.23, "onset_of_direct_absorption_at_10_per_μm_eV": 4.39, "direct_absorption_at_589_nm_per_μm": 0, "efficiency_of_an_ideal_solar_cell_0.5_μm_thick_by_direct_absorption_percent": 0.0}, "structure": {"cell": {"a": 8.602}, "sites": [["K", "8c", 0.25, 0.25, 0.25], ["Ca", "2a", 0, 0, 0], ["U", "6b", 0, 0.5, 0.5], ["O", "12d", 0.25, 0, 0.5], ["O", "12e", 0.2734, 0, 0]], "relaxed_in": "r²SCAN", "starting_structure": "a measured one from the Crystallography Open Database"}, "ground_state": {"method": "r²SCAN", "program": "dft", "energy_above_hull_meV_per_atom": 0, "magnetic_order": "none"}, "notes_on_the_results": {"notes": ["Every transition is moved up by 1.57 eV, which makes the least direct gap 4.04 eV, as in HSE06. That is also its band gap.", "The transition across r²SCAN's least direct gap, at Γ, is forbidden or nearly so: its Kane energy 2|p|²/m is under 0.01 eV. The first transition at that point whose mean Kane energy is 1 eV or more lies 0.46 eV higher.", "Up to 11 eV, the mean ε₂, smoothed, has 5 peaks, of which the lowest in energy and the most prominent are 3.5 at 5.1 eV, 4.5 at 7.1 eV, 4.1 at 9.3 eV and 3.6 at 10.4 eV.", "Spin–orbit coupling, which is left out, narrows the band gap by 0.78 eV, and may move the onsets by as much."]}, "run_times": {"this_property": ["HSE06 single point with band energies (20 atoms, 3×3×3 k-mesh, bands at 3 k-points): 62 s on 16 vCPUs (AMD EPYC).", "r²SCAN single point with independent-particle optics, 2 runs (20 atoms, 4×4×4 k-mesh): 17 s (1 k-point for the optics, 71 empty bands) and 2.6 min (107 empty bands) on 4 vCPUs (AMD EPYC).", "Together these used 28 vCPU-minutes."]}}